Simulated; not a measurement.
{"formula": "CaSnF6", "space_group": "R-3", "property": "point defect", "of": {"defect": "Sb on Sn's site"}, "method": {"name": "HSE06 supercell at one k-point, with the atoms held where r²SCAN left them after a search in PBEsol, and corrected for its size", "program": "VASP 6.6.1, with our DFT code for the band gap and the permittivities, and pydefect 0.10.1 for the correction"}, "notes": ["Charges from +1 to −1 were calculated, in a supercell of 48 atoms whose images lie 10.0 Å apart. There, at one mean-value k-point, away from Γ, VASP relaxed eight defect structures with PBEsol, and then, with r²SCAN, the best at each charge that the defect held. A relaxation stops, often at its first step in the second functional, once it is predicted to gain under 4 meV more in the first or 8 meV in the second, and that gain is counted. One that runs out of steps may have up to 50 meV left. The size correction (after Kumagai and Oba) uses a static permittivity of 4.6 to 4.9 by axis.", "VASP then ran HSE06 on three of the defect's structures and on the perfect cell, with the atoms held. Those are the states that were stable in r²SCAN or might become so, and the hybrid hasn't tested any other charge. The valence-band top is the perfect cell's highest level, moved by r²SCAN's step from its k-point to the true top, and the gap of 8.1 eV is HSE06's by our DFT code. These values leave out spin–orbit coupling, which hardly changes the ground state's gap.", "Only the nearest neighbours are listed, so longer bonds may be left out.", "The remaining notes are on the crystal's structure and ground state.", "The gap of a halide in r²SCAN is typically 25 to 35% too narrow, by our tests."], "caution": "Some of these results are doubtful; see the notes after them.", "structure": {"cell": {"a": 5.678, "c": 14.707}, "sites": [["Ca", "3a", 0, 0, 0], ["Sn", "3b", 0, 0, 0.5], ["F", "18f", 0.0237, 0.4214, 0.2442]], "relaxed_in": "r²SCAN", "starting_structure": "a calculated one from the Materials Project"}, "values": {"host_band_gap_eV": 8.15, "stable_charges": [1, 0, -1], "transition_levels": [{"charges": "+1/0", "above_valence_band_eV": 5.72, "below_conduction_band_eV": 2.43}, {"charges": "0/-1", "above_valence_band_eV": 6.01, "below_conduction_band_eV": 2.14}]}, "ground_state": {"method": "r²SCAN", "program": "our DFT code", "energy_above_hull_meV_per_atom": 0, "magnetic_order": "none"}, "notes_on_the_results": {"notes": ["As the Fermi level rises through the gap, the defect's charge goes from +1 to 0, then −1. (+1/0) lies 5.72 eV above the valence-band top and 2.43 eV below the conduction-band bottom. (0/−1) lies 6.01 eV above the valence-band top and 2.14 eV below the conduction-band bottom.", "Counting from the valence-band top, the study from r²SCAN's energies, in the same gap, has (+1/0) at 5.63 eV; (0/−1) at 6.03 eV.", "At a charge of +1, it has 6 F at 1.89 Å, where Sn had 6 F at 1.97 Å. At a charge of 0, with one unpaired electron and 38% of the atoms' spin on one Sb, it has 6 F at 2.03 Å, where Sn had 6 F at 1.97 Å. At a charge of −1, it has 6 F at 2.12 to 2.26 Å, where Sn had 6 F at 1.97 Å.", "HSE06 often makes so wide a gap too narrow, by a few tenths of an eV or, in the widest, by over 2 eV, so levels may lie further from one edge or both than is given, and one just inside the true gap may be missed."], "on_the_method": {"known_error": "Twenty donors' levels were 0.13 eV from measured ones on average, but the eight deeper than 0.1 eV were 0.3 off and the worst 1.2."}}, "run_times": {"this_property": ["Our DFT code, r²SCAN single point (8 atoms, 4×4×4 k-mesh): 5 s on 4 vCPUs (AMD EPYC).", "Our DFT code, HSE06 single point (8 atoms, 50 k-points): 15 s on 16 vCPUs (AMD EPYC).", "Our DFT code, r²SCAN single point with band energies (8 atoms, 5×5×5 k-mesh, bands at 4 k-points): 6 s on 4 vCPUs (AMD EPYC).", "Our DFT code, r²SCAN DFPT Γ-point phonons, permittivity and Born charges with their ground state (8 atoms, 4×4×4 k-mesh, further k-points of its own for the field's response): 10 s on 16 vCPUs (AMD EPYC).", "pydefect, finite-size charge corrections, 9 runs: 2 to 3 s each on 4 vCPUs (AMD EPYC), summing to 25 s.", "Its runs, timed or not, include those on the perfect crystal, and the semilocal search for the defect's structures."]}}